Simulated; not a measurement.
{"formula": "Sc2CoNi3", "space_group": "P6_3/mmc", "property": "magnetic ground state among collinear orders", "method": {"name": "r²SCAN", "program": "dft", "known_error": "On metals of V to Ni other than oxides and halides in our tests, it told rightly whether a magnet has a net moment or is an antiferromagnet in 82 of 96, made strong magnets' net moments 14% too large on average, and gave moments to 13 of 22 that have no magnetic order. Its competing phases and elements may have used any of our builds. Put on one zero, their energies agreed within 0.13 meV per atom in nine of ten, but about one magnetic run in fifty ended in another state."}, "notes": ["The moments are spins alone, and a site's is that within a sphere whose radius is about 0.4 of its atom's shortest bond.", "r²SCAN puts the magnetic metals Cr, Fe and Co too low in energy beside many of their compounds, so one that has been made can seem unstable, most of all where that element is among its competing phases.", "Plain r²SCAN's moments in the antiferromagnetic metals that we tested were about right where the measured ones are large, but 1 to 2 μB too high where those are about 2 μB or less. Plain r²SCAN also gives moments, small or large, to many metals that have no magnetic order."], "caution": "Some of these results are doubtful; see the notes after them.", "structure": {"cell": {"a": 4.898, "c": 7.855}, "sites": [["Sc", "4f", "1/3", "2/3", 0.0615], ["Co", "2a", 0, 0, 0], ["Ni", "6h", 0.8327, 0.6654, 0.25]], "relaxed_in": "r²SCAN", "starting_structure": "a calculated one from the Alexandria database"}, "values": {"magnetic_order": "antiferromagnetic", "kind_of_order_is_decided_in_this_method": true, "net_moment_μB_per_formula_unit": 0.0, "site_moments_μB": {"Sc": [0.09, -0.09], "Co": [1.68, -1.68], "Ni": [0.36, -0.36, 0.1, -0.1]}, "list_of_orders": [{"order": "parallel spins", "energy_meV_per_magnetic_atom": 0}, {"order": "spins opposed in none of the Co–Co pairs at 3.92 Å and 1/3 at 4.91 Å", "energy_meV_per_magnetic_atom": 12.0}, {"order": "spins opposed in half of the Co–Co pairs at 3.92 Å and none at 4.91 Å", "energy_meV_per_magnetic_atom": 28}, {"order": "the ground state's order (spins opposed in none of the Co–Co pairs at 3.92 Å and 2/3 at 4.91 Å)", "energy_meV_per_magnetic_atom": 32}, {"order": "spins opposed in all of the Co–Co pairs at 3.92 Å and none at 4.91 Å", "energy_meV_per_magnetic_atom": 64}]}, "ground_state": {"method": "r²SCAN", "program": "dft", "energy_above_hull_meV_per_atom": 45}, "notes_on_the_results": {"notes": ["By their coarse meshes of k-points, the list's energies can be several meV off.", "Spins are parallel out to 3.93 Å, and opposed in 2/3 of the Co–Co pairs at 4.90 Å and in 2/3 at 6.28 Å. The spins form alternating (100) layers, 4.2 Å apart.", "This is the lowest state found from nine collinear starts. The list's distances and energies, per Co, are from rougher runs with fewer k-points, on the structure relaxed from parallel spins. With the two compared states relaxed and with the full k-points, this state lies 7.0 meV per Co below parallel spins. The list leaves out further states, from +78 up.", "In its magnetic order, a distortion strains the crystal by up to 0.7% and shifts atoms by up to 0.05 Å, which is averaged out in the structure that is given."]}}